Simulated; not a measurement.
{"formula": "YAlH6", "space_group": "R-3m", "property": "relaxed structure and formation energy", "method": {"name": "r²SCAN", "program": "dft", "known_error": "On compounds other than oxides and halides in our tests, it missed measured formation enthalpies by 0.06 eV per atom and volumes by 1.6% on average. Its competing phases and elements may have used any of our builds. Put on one zero, their energies agreed within 0.13 meV per atom in nine of ten, but about one magnetic run in fifty ended in another state."}, "notes": ["A learned potential took the relaxation's first steps, and DFT finished it. No distortion of lower symmetry was looked for, except any that an order of spins or orbitals brings, so the crystal may be unstable against one.", "The hull is built from a list of measured and predicted phases of these elements, in the same method. Most of those were relaxed by a learned potential and then loosely by DFT, which in a few left the potential's cell as it was.", "In our tests the cohesive energies of 22 transition metals missed by 0.4 eV per atom on average, and a compound carries its elements' errors in proportion.", "The formation energy leaves out zero-point energy, which matters with so much hydrogen.", "The formation energy is relative to hcp Y (ferromagnetic in r²SCAN, unlike the real metal; the moments lower that metal by about 40 meV per Y atom), fcc Al and H₂ molecules.", "Our list of phases has no other structure of this formula, so none was compared.", "The gap in r²SCAN is typically 20 to 30% too narrow, by our tests."], "values": {"formation_energy_eV_per_atom": -0.355, "energy_above_hull_meV_per_atom": 36, "cohesive_energy_eV_per_atom": 3.07, "band_gap_eV": 2.57, "gap_is_direct": false, "least_direct_gap_eV": 3.2, "density_g_per_cm3": 3.0, "volume_Å3_per_atom": 8.44, "magnetic_order": "none", "dimensions_of_bonding": 3, "is_polar": false, "nearest_neighbours_Å": {"Al–H": 1.71, "Y–H": 2.29}, "neighbours": {"Y": "12 H (6 at 2.29 and 6 at 2.31 Å) and 2 Al at 2.99 Å (Al–Y–Al 180°)", "Al": "6 H at 1.71 Å and 2 Y at 2.99 Å (Y–Al–Y 180°) [AlH₆ octahedron, angles 84 to 96°]", "H": "1 Al at 1.71 Å and 2 Y at 2.29 and 2.31 Å"}, "lowest_mixture_of_other_formulas": [{"formula": "AlH3", "space_group": "R-3c", "share_of_atoms": 0.5, "formation_energy_eV_per_atom": -0.068, "structure_is_from": "the Materials Project"}, {"formula": "YH3", "space_group": "P6_3cm", "share_of_atoms": 0.5, "formation_energy_eV_per_atom": -0.714, "structure_is_from": "the Materials Project"}], "energy_above_that_mixture_meV_per_atom": 36}, "structure": {"cell": {"a": 6.248, "c": 5.988}, "sites": [["Y", "3a", 0, 0, 0], ["Al", "3b", 0, 0, 0.5], ["H", "18h", 0.1215, 0.8785, 0.6819]], "relaxed_in": "r²SCAN", "before_relaxation": {"source": "a guess, made by putting other elements into another crystal's structure, and relaxing or resizing it with learned potentials", "space_group": "R-3m", "cell": {"a": 6.229, "c": 5.992}, "sites": [["Y", "3a", 0, 0, 0], ["Al", "3b", 0, 0, 0.5], ["H", "18h", 0.1219, 0.8781, 0.6808]]}}, "notes_on_the_results": {"notes": ["Through its 12 H, Y shares faces with 2 Al, edges with 6 Y, and corners with 6 Al. Through its 6 H, Al shares faces with 2 Y, and corners with 6 Y.", "The relaxed crystal is itself among the listed phases, one built by analogy with a form of NdAlH₆.", "No moments survive from a start with parallel spins.", "The band gap is indirect, from a point near k = (0.13, 0, 0.53) to Γ. The least direct gap lies at a point near k = (0.39, 0.39, 0). Here k is in the reciprocal axes of the conventional cell."]}, "run_times": {"relaxation_and_ground_state": ["The learned potential PET-MAD, first guess at the structure, which DFT may not use (8 atoms): 16 s on 4 vCPUs (AMD EPYC).", "r²SCAN single point, 2 runs (8 atoms): 5 s (160 k-points, spin-polarised) and 6 s (540 k-points) on 4 vCPUs (Intel Xeon).", "r²SCAN relaxation (8 atoms, 160 k-points, 7 steps): 9 s on 4 vCPUs (Intel Xeon).", "r²SCAN single point with band energies, 3 runs (8 atoms, 160 k-points): from 5 s (bands at 45 k-points) to 7 s (bands at 117 k-points) on 4 vCPUs (Intel Xeon), summing to 18 s.", "Together these used 3.6 vCPU-minutes."]}}